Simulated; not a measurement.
{"formula": "BaIrBi3", "space_group": "Pmn2_1", "property": "electric field gradients and quadrupole couplings", "method": {"name": "r²SCAN+rVV10", "program": "dft", "known_error": "These runs use's own PAW data, which differ from the ground state's."}, "notes": ["Spin–orbit coupling is left out, which can move the gradients at and beside Ir and Bi. In our tests it moved some heavy elements' by next to nothing, and Bi's in Bi₂Se₃ by over half."], "caution": "Some of these results are doubtful; see the notes after them.", "values": {"sites": {"Ba": {"Vzz_1e21_V_per_m2": -6.44, "asymmetry": 0.77, "isotope": "137Ba", "quadrupole_coupling_size_MHz": 36.8, "highest_NQR_line_MHz": 20.1}, "Ir": {"Vzz_1e21_V_per_m2": -8.55, "asymmetry": 0.83, "isotope": "191Ir", "quadrupole_coupling_size_MHz": 169, "highest_NQR_line_MHz": 93.6}, "Bi1": {"Vzz_1e21_V_per_m2": 60.4, "asymmetry": 0.33, "Vzz_axis": "at 78° to its shortest bond (to Ir)", "isotope": "209Bi", "quadrupole_coupling_size_MHz": 616, "highest_NQR_line_MHz": 102}, "Bi2": {"Vzz_1e21_V_per_m2": 46.7, "asymmetry": 0.67, "Vzz_axis": "at 81° to its shortest bond (to Ir)", "isotope": "209Bi", "quadrupole_coupling_size_MHz": 476, "highest_NQR_line_MHz": 76.4}}}, "structure": {"cell": {"a": 7.054, "b": 6.521, "c": 6.513}, "sites": [["Ba", "2a", 0, 0.1473, 0], ["Ir", "2a", 0, 0.5982, 0.2602], ["Bi", "2a", 0, 0.8823, 0.5503], ["Bi", "4b", 0.2457, 0.3334, 0.4541]], "relaxed_in": "r²SCAN+rVV10", "starting_structure": "a calculated one from the Alexandria database"}, "ground_state": {"method": "r²SCAN+rVV10", "program": "dft", "energy_above_hull_meV_per_atom": 108, "magnetic_order": "none"}, "notes_on_the_results": {"notes": ["The gradients are for atoms at rest. Vzz is the tensor's principal value of largest size. A coupling is the size of eQVzz/h, for the isotope's tabulated quadrupole moment Q (Stone, IAEA, INDC(NDS)-0833, 2021, and for Bi arXiv:2503.19488). A site's number counts its element's sites in the structure's order.", "By Löwdin's projections in the DFT code, Bi1's p orbital along the axis of Vzz holds 0.97 electrons, and the two across it 1.16 each on average; Bi2's p orbital along the axis of Vzz holds 0.97 electrons, and the two across it 1.11 each on average. These counts move charge from anions to cations, so they compare only between sites with like neighbours, and to about 0.03 electron. In our tests an imbalance of under 0.2 electron followed the gradient poorly.", "The gradient at Ir is less sure than the known error says.", "At Ba and Ir, a coarser mesh of k-points may change the gradient by up to a quarter, or by 0.04 × 10²¹ V/m² where it is small.", "Where the asymmetry is near 1, Vzz's sign and axis say little."]}, "run_times": {"this_property": ["r²SCAN+rVV10 single point with electric field gradients (10 atoms, 1,296 k-points): 7.5 min on 4 vCPUs (Intel Xeon).", "r²SCAN+rVV10 single point with electric field gradients on a coarser k-mesh as a check (10 atoms, 588 k-points): 1.8 min on 4 vCPUs (Intel Xeon).", "r²SCAN+rVV10 single point (10 atoms, 300 k-points): 17 s on 16 vCPUs (Intel Xeon).", "Together these used 42 vCPU-minutes."]}}